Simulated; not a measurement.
{"series": "A molecule breaks one of a surface atom's bonds (the proton's relay: none; the surface: Si(100)-(2×1), with one F on each dimer atom; the site: 1; the bond: to *Si (a back bond); the atom's end groups: F₃; the atom's bonds to the solid: 1; the earlier steps: 2 × F₂)", "what_changes": "the etchant", "about": "These values are gathered from the members' own records, and the series may have further members that aren't given here. A pair of members is compared in the methods that have both. The methods disagree on it if two put it in opposite orders, each by more than any stated margin, and it's otherwise too close to tell if one is within that margin. Signs are counted likewise. A percentage is null where the mean size is within the margin. Agreement between methods doesn't show that they're right.", "quantities": [{"quantity": "the reaction energy, in eV", "methods_and_checks": [{"for": ["F₂"], "about": "Plane-wave PAW DFT on slabs in the DFT code, with no zero-point terms. A learned potential proposed the structures, r²SCAN+rVV10 converged them, and any other method is a single point on those. Where 17 saddles from the same search were set against experiments, mostly for small molecules on silicon and metals, r²SCAN+rVV10's energy from the gas was off by 0.38 eV on average (70% of their mean size), and too low in 16. Against seven measured activation energies of eliminations from silanes, halodisilanes and germanes in the gas, r²SCAN+rVV10 with zero-point terms was off by 0.18 eV on average (8%), and missed our mark on the changes between like reactions (0.28 eV off, or about 100% of their mean size). On those molecules ωB97M-V (7%) and CCSD(T) (5%) met our marks. The highest step of one atom's removal didn't predict the measured activation energies of eight whole etches of Si and SiO₂, and missed our mark. Three of those, all by halogens or their atoms, had a stage for which no path to a stable product was found, and the other five were off by 0.8 eV on average (about 80%). RPBE has no dispersion term, so can put a state that dispersion binds, as it does a large adsorbed molecule, far too high. The methods' agreement is therefore also counted without it."}, {"for": ["HF"], "about": "Plane-wave PAW DFT on slabs in the DFT code, with no zero-point terms. A learned potential proposed the structures, r²SCAN+rVV10 converged them, and any other method is a single point on those. Where 17 saddles from the same search were set against experiments, mostly for small molecules on silicon and metals, r²SCAN+rVV10's energy from the gas was off by 0.38 eV on average (70% of their mean size), and too low in 16. Against seven measured activation energies of eliminations from silanes, halodisilanes and germanes in the gas, r²SCAN+rVV10 with zero-point terms was off by 0.18 eV on average (8%), and missed our mark on the changes between like reactions (0.28 eV off, or about 100% of their mean size). On those molecules ωB97M-V (7%) and CCSD(T) (5%) met our marks. The highest step of one atom's removal didn't predict the measured activation energies of eight whole etches of Si and SiO₂, and missed our mark. Three of those, all by halogens or their atoms, had a stage for which no path to a stable product was found, and the other five were off by 0.8 eV on average (about 80%). RPBE has no dispersion term, so can put a state that dispersion binds, as it does a large adsorbed molecule, far too high. The methods' agreement is therefore also counted without it. A value “on a cluster” is a hybrid's on the slab, corrected to the named method on a cluster that is cut from it, and so isn't independent of that hybrid's."}], "members": [{"member": "F₂", "note": "Its own record lists a doubt. A search for the etchant's first reaction there has a record of its own. Earlier steps left its group in a pit, and the value includes the relief of any strain there.", "r²SCAN+rVV10": -7.78, "HSE06-D3(BJ)": -7.65, "rev-vdW-DF2": -7.49, "RPBE": -7.89, "ωB97M-V": -7.82}, {"member": "HF", "note": "Earlier steps left its group in a pit, and the value includes the relief of any strain there.", "r²SCAN+rVV10": -1.5, "CCSD(T) on a cluster": -1.6, "HSE06-D3(BJ)": -1.43, "rev-vdW-DF2": -1.47, "RPBE": -2.12, "ωB97M-V": -1.48}], "agreement": {"margin": 0.03, "all methods but RPBE and CCSD(T) on a cluster": {"on_each_member's_sign": {"agree": 2, "disagree": 0}, "on_each_pair's_order": {"agree": 1, "disagree": 0}}, "all methods": {"on_each_member's_sign": {"agree": 2, "disagree": 0}, "on_each_pair's_order": {"agree": 1, "disagree": 0}}, "HSE06-D3(BJ) against r²SCAN+rVV10": {"on_each_member's_sign": {"agree": 2, "disagree": 0}, "on_each_pair's_order": {"agree": 1, "disagree": 0}, "mean_difference": 0.1, "mean_absolute_difference_as_percent_of_the_mean_size": 2.2, "mean_absolute_difference_in_changes_between_members_as_percent_of_their_mean_size": 1.0}, "rev-vdW-DF2 against r²SCAN+rVV10": {"on_each_member's_sign": {"agree": 2, "disagree": 0}, "on_each_pair's_order": {"agree": 1, "disagree": 0}, "mean_difference": 0.16, "mean_absolute_difference_as_percent_of_the_mean_size": 3.4, "mean_absolute_difference_in_changes_between_members_as_percent_of_their_mean_size": 4.1}, "ωB97M-V against r²SCAN+rVV10": {"on_each_member's_sign": {"agree": 2, "disagree": 0}, "on_each_pair's_order": {"agree": 1, "disagree": 0}, "mean_difference": -0.01, "mean_absolute_difference_as_percent_of_the_mean_size": 0.6, "mean_absolute_difference_in_changes_between_members_as_percent_of_their_mean_size": 1.0}, "RPBE against r²SCAN+rVV10": {"on_each_member's_sign": {"agree": 2, "disagree": 0}, "on_each_pair's_order": {"agree": 1, "disagree": 0}, "mean_difference": -0.365, "mean_absolute_difference_as_percent_of_the_mean_size": 7.9, "mean_absolute_difference_in_changes_between_members_as_percent_of_their_mean_size": 8.1}}}]}